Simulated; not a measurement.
{"step": "Ru(EtCp)(dmpd)* → Ru(dmpd)* + (EtCp)*", "covered_by": "(EtCp)*, 1 in the cell, or 0.6 a nm²", "abbreviations": {"dmpd": "2,4-dimethylpentadienyl, C7H11", "EtCp": "ethylcyclopentadienyl, C7H9"}, "face": "Ru(0001)", "about": "Part of a network of reactions for the thermal atomic layer deposition of Ru on itself. The slab was cut from the crystal at rev-vdW-DF2's lattice (a = 2.711, c = 4.276 Å), and is 6.4 Å thick, with its lowest 50% of atoms held. In rev-vdW-DF2's tests of this slab with Cl, CO and an adatom, a finer k-mesh than the energies' moved an energy of adsorption by up to 0.01 eV (0.5%), a wider cell (where the site was the same) by 0.01 eV (0.6%), and more held layers by 0.07 eV (3.3%), where the percentages are of those energies' mean size.", "method": "Plane-wave PAW DFT in our DFT code. rev-vdW-DF2 made the structures and vibrations, from starts that learned potentials proposed, and r²SCAN+rVV10, optB88-vdW and RPBE are single points on those structures. optB88-vdW is close kin to rev-vdW-DF2, so their agreement shows little. RPBE has no dispersion, so it binds large fragments too weakly, to the slab and to each other. A star marks what is adsorbed. Energies are electronic, with no zero-point energy unless they say so. PET-MAD ran with D3 dispersion. The slab is Ru100, with its lowest 50 atoms held, in a cell of 1.59 nm² by 27.5 Å, with a dipole correction. Its k-mesh is 2×2 shifted for structures and 3×3 shifted for energies, which are extrapolated from a Gaussian smearing of 0.2 eV. Each energy had a search for lower electronic states. rev-vdW-DF2's also tested for a magnet, and the other methods have spin only where it found one. In a bond or a structure the slab's atoms are marked (s) and the layer's (l), and z is from the slab's highest atom under the layer alone. Atoms count as bonded within 1.22 times the sum of their covalent radii plus 0.1 Å, and hollows of different stacking aren't told apart. Wavenumbers are with the slab held still, so by the reduced mass the stretch of a bond to one of its atoms is too low, by up to about half where that atom is much the lighter. The layer is held still too, so the stretch of a heavy atom's bond to one of its light atoms can be several times too low. The layer's copies are spectators, and whatever the equation names is added to them. Every structure has that same count, which stay whole on the slab but are arranged anew, and its energy is taken against the layer alone, as its own search arranged it, which needn't be the lowest way. What is added can squeeze the spectators into the rest of a small cell, which can cost more than on a wide face at this coverage. Only a metal atom that is added, bare or in a complex, may bond to spectators, and not if one of its ligands is their like. Any other bond to one counts as another species, and so as another step. Whether such a layer would form, or last at a process's temperature, isn't tested here. Each reactant and product is at its lowest found, in a cell of its own with the whole layer. But Ru(EtCp)(dmpd)* was sought by landing the free molecule, so a lower form may lie behind a barrier. A path may pass through such a form, and the values still count from the given one.", "the_layer_alone_in_rev-vdW-DF2": {"copies_by_their_bonds": {"C to 1 Ru (×5); H to 1 Ru": 1}}, "search": "The learned potential PET-MAD began 64 scans, tried tops in 272 further arrangements of the spectators, and refined the lowest. DFT tried 4 of its lowest paths, and a lower one may exist. Moves between sites, of the spectators too, are taken to be faster than the step.", "known_errors": ["Against 15 barriers of small molecules on Ru, Rh, Ir and NiAl, derived from measurements (three are those of functionals that match molecular beams, one of them RPBE), the mean absolute error was 0.41 eV (46% of the mean size) in rev-vdW-DF2, 0.50 (55%) in r²SCAN+rVV10, 0.35 (39%) in optB88-vdW and 0.16 (18%) in RPBE. On average rev-vdW-DF2 put the 7 from the gas 0.56 eV (77%) too low, the 5 splittings on the surface 0.29 eV (31%) too low and the 3 recombinations 0.28 eV (22%) too high. In rev-vdW-DF2, 29 differences between them of over 0.2 eV (0.87 on average) were 58% off, and 86% had the right sign. So rev-vdW-DF2 missed our pass mark (0.2 eV and 25%, with differences under 50% off and 85% right in sign). RPBE met it. Trends between faces are barely tested. No measured case had a halogen, a precursor or a large ligand, or was on Mo or a silicide.", "In all 26 whole reactions that were checked against tabulated enthalpies (of metal halides, carbonyls and RuO₄), all four methods put the way from the gaseous precursor to the film too far uphill, by a mean 1.6 to 1.9 eV a molecule (47% to 57% of the mean size). Their spread doesn't show this error, and how it's shared among the steps is unknown.", "That check is of clean faces. Among spectators only two values were checked, water's binding among O on Ru and CO's barrier to burning among O on Rh (with 0.44 of a layer, against the measured 0.5), and the mean absolute error was 0.18 eV (20% of the mean size) in rev-vdW-DF2, 0.33 (37%) in r²SCAN+rVV10, 0.18 (21%) in optB88-vdW and 0.27 (30%) in RPBE. These are too few for a pass.", "A lower arrangement may exist. A fragment that is no step's reactant has seldom had such a start.", "Of 161 random states and tops on covered faces, a search twice as long from another seed found one lower by over 0.1 eV for 29 (18%), by 1.12 eV at most, and only a higher one for 25. It found one for 1 of the 2 that had none.", "In 14 random cases with no spin in the narrower cells, VASP's r²SCAN+rVV10 gave the saddles' heights over their two ends within 0.008 eV of this program's on average (1.0% of their mean size), and 0.04 eV at worst."], "outcome": "The top is a saddle that was converged on DFT's forces, with a negative curvature along its mode. DFT relaxations from its two sides gave the structures before and after it. Those could stop at 0.05 eV/Å, so either may be a shelf and no true minimum. It's the highest point of a path of several stages, not all of which DFT followed. The saddle's mode hardly changes the reacting Ru–C distance, so it's mainly another motion, such as a turn, a slide or an approach to the slab.", "top_above_the_reactants_eV": {"covered": {"rev-vdW-DF2": 1.1, "r²SCAN+rVV10": 1.1, "optB88-vdW": 1.15, "RPBE": 1.62, "range": "0.52 eV, 42% of their mean size (0.05 eV without RPBE)"}, "clean": {"r²SCAN+rVV10": 0.99, "optB88-vdW": 0.98, "RPBE": 1.17}}, "top_above_the_free_molecule_eV": {"covered": {"rev-vdW-DF2": -0.17, "r²SCAN+rVV10": -0.47, "optB88-vdW": -0.19, "RPBE": 2.27, "range": "2.74 eV, 354% of their mean size (0.30 eV without RPBE)", "signs": "differ, but only by RPBE's"}, "clean": {"r²SCAN+rVV10": -0.94, "optB88-vdW": -0.52, "RPBE": 1.8}}, "rise_of_the_top_from_the_clean_face_eV": {"r²SCAN+rVV10": 0.48, "optB88-vdW": 0.33, "RPBE": 0.48, "signs": "agree"}, "rates": {"about": "By transition-state theory, at kT/h over the highest in free energy of the top and the two sides, with no tunnelling, diffusion or count of equivalent paths. Where two fragments meet, a constant is per site, and is to be multiplied by both coverages. The adsorbate's atoms vibrate harmonically on a rigid slab, with imaginary modes and those under 50 cm⁻¹ raised to that, which understates the entropy of what is loosely bound. They leave out the layer's own vibrations and the entropy of its arrangements. The products apart have no energy here, so no rise to them is counted.", "°C": [200, 300, 400], "forward": {"rev-vdW-DF2_zero_point_change_to_the_top_eV": -0.13, "rev-vdW-DF2_prefactor_over_the_top_at_300_°C_per_s": "7.6e+12", "log10_rate_constant_per_s": {"rev-vdW-DF2": [2.5, 4.4, 5.7], "r²SCAN+rVV10": [2.4, 4.3, 5.6], "optB88-vdW": [2.0, 3.9, 5.3], "RPBE": [-3.1, -0.3, 1.7], "range": [5.6, 4.7, 4.0], "range_without_RPBE": [0.5, 0.5, 0.4]}}, "from_the_gas": {"about": "Of an ideal gas that is trapped at every collision, and then either leaves or takes this step, on 15 sites a nm². It assumes a free way to where the path begins, which may be a ready hole in the layer, so the real chance may be orders of magnitude lower.", "collisions_per_site_and_s_at_10_Pa": [4700.0, 4300.0, 4000.0], "log10_chance_per_collision_if_the_way_in_is_free": {"rev-vdW-DF2": [-1.8, -2.3, -2.6], "r²SCAN+rVV10": [0.0, -0.2, -0.5], "optB88-vdW": [-1.6, -2.1, -2.5], "RPBE": [-27.9, -23.8, -20.9], "range": [27.9, 23.6, 20.4], "range_without_RPBE": [1.8, 2.1, 2.1]}}}, "in_rev-vdW-DF2": {"apart": {"Ru(EtCp)(dmpd)*": "C to 1 Ru (×2); C to 2 Ru; H to 1 Ru"}, "along_the_path": {"before": {"eV_against_the_top_on_the_structures_mesh": -0.16, "parting_Ru1–C32_Å": 2.23, "bonded": "H to 1 Ru; C to 1 Ru (×4)"}, "top": {"eV_against_the_top_on_the_structures_mesh": 0.0, "parting_Ru1–C32_Å": 2.16, "bonded": "H to 1 Ru; C to 1 Ru (×4)"}, "after": {"eV_against_the_top_on_the_structures_mesh": -2.92, "parting_Ru1–C32_Å": 4.08, "bonded": "Ru to 3 Ru; H to 1 Ru; C to 1 Ru (×4)"}}, "at_the_top": {"bonds_to_the_slab_Å": {"H25–Ru(s)": [1.97], "C28–Ru(s)": [2.2], "C30–Ru(s)": [2.29], "C32–Ru(s)": [2.19], "C34–Ru(s)": [2.14]}, "own_bonds_Å": {"Ru1–C2": 2.12, "Ru1–C5": 2.17, "C2–C5": 1.44, "C5–C6": 1.51, "Ru1–C10": 2.18, "C5–C10": 1.43, "Ru1–C12": 2.12, "C10–C12": 1.44, "Ru1–C13": 2.13, "C12–C13": 1.43, "C12–C16": 1.51, "C20–C24": 1.52, "C24–H25": 1.15, "C24–C27": 1.5, "C27–C28": 1.44, "C28–C30": 1.47, "Ru1–C32": 2.16, "C30–C32": 1.45, "Ru1–H33": 1.95, "C32–H33": 1.16, "Ru1–C34": 2.41, "C27–C34": 1.46, "C32–C34": 1.49}, "bader_charge_e": -0.16, "bader_charges_e": {"Ru1": 0.59, "C2": -0.1, "C5": -0.07, "C6": 0.03, "C10": -0.1, "C12": -0.07, "C13": -0.1, "C16": 0.03, "C20": 0.02, "C24": 0.04, "C27": -0.07, "C28": -0.12, "C30": -0.12, "C32": -0.33, "C34": -0.22}, "work_function_eV": {"the_layer_alone": 4.48, "with_it": 3.39}, "wavenumbers_cm-1": "51i 26 36 42 50 65 72 95 115 132 155 164 168 183 188 221 234 246 294 303 337 368 399 410 421 429 437 442 495 511 531 560 581 597 602 656 695 723 748 760 800 803 835 846 857 893 912 925 940 956 965 970 980 982 1001 1011 1014 1036 1039 1042 1126 1150 1174 1192 1228 1252 1260 1282 1302 1341 1348 1354 1358 1366 1367 1415 1420 1429 1432 1432 1440 1444 1450 1463 1472 2374 2384 2788 2896 2925 2927 2931 2956 2973 2984 2987 3002 3011 3013 3021 3034 3058 3075 3087 3099", "to_the_nearest_spectators_Å": ["H29–C(l) 2.73"], "structure_Å": "Ru1 0.00 0.00 3.58; C2 -1.12 -1.80 3.38; H3 -0.47 -2.66 3.21; H4 -1.96 -1.77 2.68; C5 -1.38 -1.25 4.69; C6 -2.78 -0.90 5.09; H7 -3.29 -1.78 5.51; H8 -3.37 -0.58 4.22; H9 -2.82 -0.10 5.85; C10 -0.30 -0.88 5.55; H11 -0.58 -0.33 6.45; C12 1.10 -0.82 5.19; C13 1.58 -1.37 3.97; H14 1.32 -2.37 3.61; H15 2.59 -1.06 3.67; C16 2.00 0.00 6.07; H17 2.45 -0.63 6.86; H18 1.47 0.83 6.57; H19 2.83 0.43 5.49; C20 -3.28 2.78 3.42; H21 -2.80 2.33 4.30; H22 -4.18 3.32 3.75; H23 -3.62 1.97 2.75; C24 -2.33 3.72 2.68; H25 -2.97 4.26 1.90; H26 -2.04 4.57 3.32; C27 -1.08 3.06 2.16; C28 0.20 3.72 2.13; H29 0.36 4.67 2.64; C30 1.25 2.69 2.08; H31 2.25 2.85 2.50; C32 0.59 1.40 2.04; H33 1.10 0.36 2.01; C34 -0.89 1.63 2.04; H35 -1.61 0.88 2.46; Ru(s) -2.75 4.07 -0.05; Ru(s) 0.01 4.07 -0.03; Ru(s) 1.38 1.70 0.02; Ru(s) -1.36 1.66 -0.05; C(l) 1.34 7.16 3.18"}}, "notes": ["On the clean face, the saddle's mode hardly changes the reacting Ru–C distance, so it's mainly another motion, such as a turn, a slide or an approach to the slab.", "In RPBE the reactant lies above the free molecule at this structure, so barriers and rates from that state mean little there."], "doubts": ["The barrier to getting through the layer from the gas has no estimate here, and may be what limits this step."], "run_times": ["a search for a fragment's layers with the learned potential PET-MAD (244 atoms): 4,527 s on 16 vCPUs (AMD EPYC).", "anneals by molecular dynamics, and relaxations with a learned potential, and not DFT (116 atoms): 98 s on one shared H100.", "relaxations with a learned potential, and not DFT (116 atoms): 2 s on one shared H100.", "rev-vdW-DF2 relaxation of a slab in our DFT code, 5 runs (116 atoms): 309 to 689 s each on 16 vCPUs (AMD EPYC).", "rev-vdW-DF2 single point on a slab in our DFT code, with a search for lower electronic states, 3 runs (116 to 151 atoms): 76 to 1,346 s each on 16 vCPUs (AMD EPYC).", "a search for a fragment's poses with the learned potential PET-MAD (135 atoms): 786 s on 16 vCPUs (AMD EPYC).", "a search for a step's saddles with the learned potential PET-MAD, 2 runs (135 to 151 atoms): 3,737 to 15,263 s each on 16 vCPUs (AMD EPYC, Intel Xeon).", "a search for a fragment's poses among spectators with the learned potential PET-MAD (151 atoms): 593 s on 16 vCPUs (AMD EPYC).", "rev-vdW-DF2 search for a saddle and its ends in our DFT code, with the learned potential PET-MAD choosing the steps (151 atoms): 13,287 s on 16 vCPUs (AMD EPYC).", "r²SCAN+rVV10 single point on a slab in our DFT code, with a search for lower electronic states, 2 runs (116 to 151 atoms): 404 to 523 s each on 16 vCPUs (AMD EPYC).", "optB88-vdW single point on a slab in our DFT code, with a search for lower electronic states, 2 runs (116 to 151 atoms): 115 to 152 s each on 16 vCPUs (AMD EPYC, Intel Xeon).", "RPBE single point on a slab in our DFT code, with a search for lower electronic states, 2 runs (116 to 151 atoms): 81 to 89 s each on 16 vCPUs (AMD EPYC).", "rev-vdW-DF2 force constants of an adsorbate by finite differences in our DFT code, 6 runs (151 atoms): 1,337 to 2,368 s each on 16 vCPUs (AMD EPYC, Intel Xeon)."]}